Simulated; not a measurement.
{"material": "amorphous InGaZnO₄", "defect": "Pb in place of Ga", "method": "These results are calculated by density functional theory, in the hybrid HSE06 unless a key names another functional. The film is modelled by 6 periodic cells, with no surface, which were chosen from 8 for a low energy and a wide gap. First the learned potential PET-MAD-S 1.6 quenched them from the melt at about 60 K/ps, with springs to keep hot anions from pairing. r²SCAN then aged each by keeping whichever of over 100 local disturbances lowered it, and r²SCAN+rVV10 relaxed it to zero stress. Plain r²SCAN then relaxed its atoms once more. Each site is a random Ga atom of a cell. The film only relaxes about the defect, and isn't melted or annealed with it, so an impurity that was there during growth may be bonded otherwise. Our plane-wave PAW DFT code relaxed each charge at fixed volume and spin, first in r²SCAN (500 eV) from distorted starts and from the neighbouring charges' structures, and then in HSE06 (450 eV) from the best of those, at the k-point (¼, ¼, ¼), with Γ too for the band edges. Spin–orbit coupling and zero-point motion are left out. Charged cells have Kumagai and Oba's correction, and vertical levels that of Gake et al., both in our own code, with the film's dielectric constants from perturbation theory in r²SCAN, at Γ in one to three of its cells.", "known_error": "In our tests, mostly on vacancies, H and main-group guests in oxides and nitrides, a site's thermodynamic level in HSE06 moved by 0.05 eV in VASP at the same structures (root mean square), by 0.2 in a cell four times as large, and by 0.2 with 60% more starts, which moved a mean of six sites by 0.1. Most hardly moved, and a few by 1 eV or more. Those starts moved HSE06's vertical levels by 0.4 eV, and formation energies in both HSE06 and r²SCAN by 0.2, apart from two sites in Si₃N₄. Where we compared them, HSE06's gaps of such cells lay from about 1.5 eV under measured ones (SiO₂ and AlN) to about 1 over (Nb₂O₅), so whether a level near an edge is in a real film's gap isn't settled.", "check_against_measurements": "In HSE06, eleven vertical levels in amorphous oxides were 0.9 eV from measured absorption, photoemission and detrapping energies (root mean square), which misses our bar of 0.6, though an absorption also has the attraction that these leave out. The error in a change was 1.2 eV, against 2.1 for predicting none. HSE06's thermodynamic levels in two silicate glasses failed against redox potentials in melts: under 80% of pairs were in order, and changes were worse than predicting none. A melt compensates each charge and these cells don't, and the errors follow the defect's charge, by about 1 eV for each unit.", "definitions": "A level is the Fermi level at which two relaxed charges are equal in energy, whatever barrier lies between them. A vertical level keeps the atoms of its first charge, and has no attraction between electron and hole. Each method's edges are its own highest filled and lowest empty levels of the same cell with nothing added. They can be tail states, and they and the film's own traps can lie on the miscoordinated atoms that a fast quench leaves. U is the level at which a charge gains an electron less that at which it loses one. It is given only at sites where every carrier is on or beside the defect, and the spin on the Pb changes in both steps with no bond between anions made or broken, so its mean needn't be the difference of the mean levels. A carrier counts as spread if under about half of it lies in a sphere of 15 atoms' volume. So small a cell can't hold a shallow, hydrogen-like state. A state with no unpaired electron is spin-restricted. Each method has its own state of each charge, which is the lowest that it found, except that one with a spread carrier has to be 0.7 eV lower to count, and one with a carrier trapped elsewhere 0.5 eV. Charges that weren't tried can be lower, as the film itself can trap further carriers. A bond is any contact within 0.45 Å of the covalent radii's sum that no third atom bridges at over 80°. Formation energies have the Fermi level at the method's own valence edge, and exchange atoms with fcc Pb and α-Ga. They leave out what the glass itself gained, where undoing the defect shows a gain. If the Pb held all the change, its formal valence would be the charge plus 3. An atom's spin or share is that in its Voronoi cell.", "charges_tried": ["+1", "0", "−1"], "site": "3 of 6", "place_angstrom": [7.17, 3.53, 2.09], "bonds_of_the_Ga_that_was_there_in_r2scan": "O at 1.86, O at 1.87, O at 1.90, O at 1.96, O at 2.15 Å", "the_host_cells_atoms_by_number_of_bonds_in_r2scan": {"Ga": {"4": 9, "5": 6}, "In": {"5": 5, "6": 10}, "O": {"3": 24, "4": 36}, "Zn": {"4": 10, "5": 5}}, "structure_before_relaxing_made_from_the_r2scan_host": {"lattice_angstrom": [[11.193, -0.262, -0.136], [-0.263, 10.803, -0.078], [-0.131, -0.079, 10.673]], "positions_angstrom": {"Ga1": [0.13, 7.38, 0.63], "Ga2": [2.57, 9.74, 6.59], "Ga3": [3.86, 1.04, 4.49], "Ga4": [5.54, 6.13, 0.78], "Ga5": [6.96, 1.76, 7.5], "Ga6": [9.32, 9.32, 11.38], "Ga7": [4.3, 9.15, 3.38], "Ga8": [9.48, 0.46, 6.67], "Ga9": [1.56, 3.1, 3.45], "Ga10": [9.74, 8.74, 3.86], "Ga11": [3.21, 8.13, 0.65], "Ga12": [6.94, 7.1, 3.56], "Ga13": [5.36, 2.3, 10.32], "Ga14": [8.97, 8.47, 6.85], "In15": [2.09, 1.77, 6.79], "In16": [7.76, 2.2, 4.61], "In17": [4.68, 3.79, 7.03], "In18": [1.55, 6.71, 3.29], "In19": [4.29, 6.9, 5.77], "In20": [10.52, 3.91, 1.05], "In21": [4.56, 4.21, 3.6], "In22": [0.8, 10.43, 9.0], "In23": [10.08, 5.67, 8.34], "In24": [3.47, 1.12, 1.37], "In25": [7.38, 5.16, 6.05], "In26": [1.71, 4.87, 6.41], "In27": [4.36, 10.01, 8.98], "In28": [6.05, 9.75, 5.97], "In29": [10.47, 2.58, 8.89], "O30": [6.67, 5.79, 10.16], "O31": [5.87, 8.57, 9.52], "O32": [6.16, 5.68, 4.44], "O33": [0.9, 1.2, 2.87], "O34": [2.98, 0.22, 8.07], "O35": [9.38, 7.53, 10.98], "O36": [10.04, 7.03, 6.79], "O37": [8.85, 4.21, 4.88], "O38": [2.71, 8.86, 9.72], "O39": [5.22, -0.16, 4.45], "O40": [5.42, 5.82, 7.2], "O41": [2.51, 4.77, 2.8], "O42": [8.6, 4.72, 1.95], "O43": [3.66, 4.84, 5.39], "O44": [9.15, 9.92, 8.02], "O45": [8.77, 7.16, 3.83], "O46": [5.62, 4.69, 1.85], "O47": [3.22, 7.77, 4.12], "O48": [0.42, 6.83, 9.6], "O49": [-0.2, 3.56, 3.12], "O50": [3.35, 2.34, 3.22], "O51": [8.77, 1.85, 7.92], "O52": [-0.13, 6.12, 1.99], "O53": [9.45, 4.27, 9.84], "O54": [0.45, 5.91, 4.91], "O55": [8.03, 5.49, 7.95], "O56": [7.86, 10.2, 0.2], "O57": [9.86, 1.55, 5.19], "O58": [4.2, 8.91, 6.79], "O59": [9.37, 9.59, 5.44], "O60": [5.9, 2.95, 8.68], "O61": [3.92, 3.08, 0.32], "O62": [7.15, 2.77, 0.35], "O63": [11.04, 4.04, 7.35], "O64": [5.83, 8.32, 4.36], "O65": [7.58, 0.6, 5.98], "O66": [0.3, 1.29, 7.91], "O67": [6.65, 3.17, 6.26], "O68": [9.58, 9.92, 2.47], "O69": [3.78, 6.37, 0.36], "O70": [10.19, 1.86, 0.18], "O71": [6.25, 0.13, 8.1], "O72": [2.97, 10.47, 2.74], "O73": [1.63, 8.0, 1.54], "O74": [8.46, 1.89, 2.61], "O75": [1.28, 3.08, 5.32], "O76": [-0.26, 9.97, 10.75], "O77": [1.03, 9.05, 7.35], "O78": [1.89, 1.07, 10.51], "O79": [2.33, 6.77, 6.89], "O80": [4.07, 2.02, 6.03], "O81": [2.71, 3.54, 7.93], "O82": [0.37, 8.59, 4.12], "O83": [4.63, 8.82, 1.57], "O84": [7.16, 8.22, 7.02], "O85": [6.14, 2.79, 3.45], "O86": [6.78, 7.31, 1.72], "O87": [5.08, 0.62, 0.07], "O88": [1.14, 3.99, 0.0], "O89": [2.34, 0.1, 5.33], "Zn90": [9.83, 5.36, 3.58], "Zn91": [2.28, 2.82, 9.67], "Zn92": [7.39, 9.79, 8.87], "Zn93": [10.49, 3.36, 5.53], "Zn94": [0.44, 1.03, 1.0], "Zn95": [2.74, 4.76, 0.84], "Zn96": [8.29, 6.26, 0.84], "Zn97": [6.44, 6.92, 8.48], "Zn98": [6.34, 9.05, 0.74], "Zn99": [7.48, 4.16, 9.4], "Zn100": [1.2, 10.24, 3.52], "Zn101": [8.39, 1.27, 0.77], "Zn102": [10.22, 1.29, 3.25], "Zn103": [0.48, 7.66, 5.94], "Zn104": [1.86, 7.53, 8.55], "Pb105": [7.17, 3.53, 2.09]}}, "gap_in_hse06_ev": 2.7, "gap_in_r2scan_ev": 1.5, "levels": [{"charges": "+1/0", "above_valence_edge_in_hse06_ev": 2.45, "below_conduction_edge_in_hse06_ev": 0.25, "above_valence_edge_in_r2scan_ev": 1.32}, {"charges": "0/−1", "above_valence_edge_in_hse06_ev": 1.54, "below_conduction_edge_in_hse06_ev": 1.16, "above_valence_edge_in_r2scan_ev": 1.0}, {"charges": "+1/−1", "above_valence_edge_in_hse06_ev": 2.0, "below_conduction_edge_in_hse06_ev": 0.71, "above_valence_edge_in_r2scan_ev": 1.16}], "vertical_levels": [{"from_charge": "0", "to_charge": "+1", "above_valence_edge_in_hse06_ev": 0.89, "below_conduction_edge_in_hse06_ev": 1.81}, {"from_charge": "0", "to_charge": "−1", "above_valence_edge_in_hse06_ev": 2.79, "below_conduction_edge_in_hse06_ev": -0.09, "notes_on_hse06": ["Here it lies within the conduction band."]}, {"from_charge": "−1", "to_charge": "0", "above_valence_edge_in_hse06_ev": 0.85, "below_conduction_edge_in_hse06_ev": 1.86}], "u_by_charge_in_hse06_ev": {"0": -0.91}, "states_in_hse06": [{"charge": "+1", "unpaired_electrons": 0, "lowest_of_the_charges_tried_at_fermi_levels": "below 2.00 eV", "formation_energy_in_r2scan_ev": 2.2, "correction_included_in_hse06_ev": 0.29, "bonds_of_the_added_Pb": "O at 2.01, O at 2.05, O at 2.13, O at 2.15, O at 2.24 Å", "other_minima": [{"uncorrected_energy_over_this_in_hse06_ev": 0.1, "unpaired_electrons": 0}], "unpaired_electrons_tried_in_either_method": [0], "starts": {"HSE06": 2, "r²SCAN": 11}, "largest_force_ev_per_angstrom": 0.024, "relaxed_positions_of_atoms_that_moved_over_0.15_angstrom": {"In16": [7.72, 2.07, 4.69], "O32": [6.39, 5.45, 4.22], "O42": [8.75, 4.91, 1.88], "O46": [5.4, 4.74, 1.83], "O64": [5.76, 8.15, 4.47], "O85": [5.98, 2.69, 3.58], "Zn96": [8.27, 6.39, 0.74], "Pb105": [7.2, 3.68, 2.27]}}, {"charge": "0", "unpaired_electrons": 1, "carriers": "on or beside the defect", "formation_energy_in_r2scan_ev": 3.52, "bonds_of_the_added_Pb": "O at 2.14, O at 2.18, O at 2.33, O at 2.39, O at 2.43 Å", "atoms_with_most_spin": [{"atom": "Pb105", "spin": 0.25}, {"atom": "O42", "spin": 0.17, "from_the_added_atom_angstrom": 2.1, "bonds": "Zn at 1.94, Zn at 2.05, Pb at 2.14, In at 2.33 Å"}, {"atom": "O85", "spin": 0.15, "from_the_added_atom_angstrom": 2.3, "bonds": "Ga at 2.03, In at 2.18, In at 2.22, Pb at 2.33 Å"}, {"atom": "O46", "spin": 0.14, "from_the_added_atom_angstrom": 2.4, "bonds": "Ga at 1.87, In at 2.07, Zn at 2.26, Pb at 2.39 Å"}], "other_minima": [{"uncorrected_energy_over_this_in_hse06_ev": 0.06, "unpaired_electrons": 1}], "unpaired_electrons_tried_in_either_method": [1], "starts": {"HSE06": 2, "r²SCAN": 15}, "largest_force_ev_per_angstrom": 0.014, "relaxed_positions_of_atoms_that_moved_over_0.15_angstrom": {"Ga1": [0.08, 7.19, 0.66], "Ga3": [4.32, 1.35, 4.46], "Ga4": [5.29, 6.5, 0.71], "Ga7": [4.22, 8.98, 3.36], "Ga8": [9.67, 0.46, 6.74], "Ga11": [2.88, 8.75, 0.89], "Ga13": [5.59, 1.75, 10.01], "In18": [1.45, 6.68, 3.42], "In19": [4.14, 6.96, 5.97], "In21": [4.43, 4.36, 3.69], "In27": [4.32, 9.86, 8.91], "In28": [6.08, 9.66, 5.73], "O30": [6.51, 5.78, 10.21], "O32": [6.34, 5.49, 4.23], "O38": [2.59, 8.95, 9.77], "O39": [5.15, -0.25, 4.17], "O41": [2.4, 4.75, 2.94], "O42": [8.61, 4.78, 1.79], "O46": [4.96, 5.03, 1.8], "O47": [3.09, 7.81, 4.3], "O50": [3.27, 2.24, 3.14], "O52": [-0.21, 6.05, 2.11], "O54": [0.55, 5.97, 5.14], "O61": [4.29, 2.7, 0.14], "O62": [7.3, 2.5, 0.08], "O64": [5.72, 8.16, 4.33], "O65": [7.27, 0.64, 6.01], "O69": [3.62, 6.38, -0.11], "O71": [6.21, 0.47, 8.6], "O72": [2.82, 10.09, 2.24], "O73": [1.57, 7.73, 1.56], "O74": [8.31, 1.78, 2.7], "O77": [1.04, 9.18, 7.18], "O79": [2.45, 6.68, 7.26], "O83": [4.55, 8.32, 1.58], "O85": [5.74, 2.62, 3.74], "O87": [5.19, 0.15, 0.27], "O88": [1.36, 3.97, 0.22], "O89": [2.55, 0.18, 5.2], "Zn90": [9.63, 5.39, 3.46], "Zn91": [2.46, 2.87, 9.78], "Zn95": [2.85, 4.96, 0.99], "Zn96": [8.17, 6.33, 0.72], "Zn98": [6.17, 9.28, 0.72], "Zn101": [8.54, 1.21, 0.82], "Zn103": [0.47, 7.71, 6.08], "Zn104": [2.33, 6.96, 9.14], "Pb105": [6.85, 3.56, 1.93]}}, {"charge": "−1", "unpaired_electrons": 0, "carriers": "on or beside the defect", "lowest_of_the_charges_tried_at_fermi_levels": "above 2.00 eV", "formation_energy_in_r2scan_ev": 4.52, "correction_included_in_hse06_ev": -0.02, "bonds_of_the_added_Pb": "O at 2.09, O at 2.25, In at 2.87 Å", "other_minima": [{"uncorrected_energy_over_this_in_hse06_ev": 0.26, "unpaired_electrons": 0}], "unpaired_electrons_tried_in_either_method": [0, 2], "starts": {"HSE06": 2, "r²SCAN": 20}, "largest_force_ev_per_angstrom": 0.042, "relaxed_positions_of_atoms_that_moved_over_0.15_angstrom": {"Ga3": [3.74, 1.14, 4.33], "Ga8": [9.32, 0.31, 6.55], "Ga9": [0.95, 2.62, 3.65], "Ga10": [9.72, 8.47, 3.85], "Ga13": [5.45, 2.41, 10.26], "In16": [6.7, 1.44, 4.27], "In18": [1.59, 6.87, 3.25], "In20": [10.65, 4.03, 0.99], "In21": [4.14, 4.16, 3.41], "In22": [1.05, 10.44, 9.16], "In24": [3.67, 1.37, 1.46], "In25": [7.39, 4.95, 6.02], "In28": [6.04, 9.57, 6.09], "O32": [6.31, 5.47, 4.32], "O33": [0.44, 0.94, 2.98], "O34": [3.13, 0.28, 8.07], "O35": [9.43, 7.54, 10.76], "O37": [8.98, 4.26, 4.96], "O39": [5.21, -0.16, 4.62], "O41": [2.81, 5.41, 2.48], "O42": [8.84, 4.95, 1.82], "O45": [8.73, 6.96, 3.89], "O47": [3.13, 8.0, 4.28], "O49": [-0.37, 3.67, 3.06], "O50": [2.69, 2.51, 3.12], "O51": [8.8, 1.86, 7.73], "O52": [0.02, 6.24, 1.91], "O57": [10.18, 1.21, 5.26], "O59": [9.16, 9.39, 5.34], "O60": [5.92, 2.94, 8.53], "O61": [3.98, 3.2, 0.18], "O65": [7.53, 0.46, 5.89], "O66": [0.61, 1.42, 8.31], "O67": [6.52, 2.95, 5.97], "O68": [9.43, 9.54, 2.43], "O69": [3.86, 6.53, 0.11], "O72": [3.01, 10.65, 2.84], "O73": [1.66, 8.22, 1.51], "O74": [8.05, 1.07, 2.76], "O75": [1.08, 3.02, 5.44], "O78": [1.99, 1.06, 10.74], "O80": [3.93, 2.09, 5.88], "O84": [7.18, 8.15, 7.15], "O85": [5.05, 2.13, 3.19], "Zn90": [10.06, 5.26, 3.66], "Zn93": [10.2, 3.07, 5.76], "Zn95": [2.73, 4.92, 0.64], "Zn96": [8.28, 6.4, 0.76], "Zn102": [9.74, 0.56, 3.47], "Pb105": [7.38, 3.76, 2.72]}}]}